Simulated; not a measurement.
{"material": "amorphous SiO₂/largely crystalline HfO₂ with an oxide layer of 75% Sr and 25% Zr", "family": "dipole layers between amorphous silica and largely crystalline hafnia", "design": {"dopant": "Sr", "codopant": "Zr", "share": 25}, "added_cations_1e14_per_cm2": {"Sr": 5.44, "Zr": 1.81}, "method": "Learned potentials made this structure. NEP89 quenched the two films, and PET-MAD relaxed them, and then, with every mass set to 25 u, melted the middle of the stack at 5000 K, held it at 3200 K for 4.5 ps, cooled it to 1400 K in 9 ps and then to 100 K, and relaxed it. r²SCAN at 500 eV (PAW, Γ point, dipole correction) then relaxed it for up to 12 steps, towards 0.12 eV/Å. Atoms tagged 0 stayed where the potentials put them, and those tagged 2 moved as one body. The undoped stacks' and crystalline oxides' values were calculated beforehand in the DFT code, with the same PAW files. A threshold shift is the vacuum step of a blank, which is the same stack with a layer of HfO₂, less this stack's.", "check_against_measurements": "This method missed its check: for six elements, differences between mean shifts were 0.32 V off, where 0.25 was allowed and predicting no change gives 0.44. That supports a large change's direction, and not its size. The other quantities are unchecked. Measured with Sr alone, in other stacks: the most negative of five caps of unknown dose (Kirsch et al., Applied Physics Letters, 2008), whose shifts were 0.25 to 0.6 V in size (Sivasubramani et al., VLSI Symposium 2007). No measured shift was compared for Zr.", "limits": "There is no silicon channel, gate metal or fixed charge, and the layer was put at the interface by hand. The potentials have no explicit long-range electrostatics. PET-MAD's energies favour large dipoles more than r²SCAN's do, so it probably exaggerates differences between layers. The slab's free faces can set its gap. The melt's height is fixed by an assumed volume for each oxide, which the added thickness mostly repeats.", "note": "This is one small glass. Its step scatters from glass to glass by 0.6 to 1.2 V, depending on the layer, so only the mean of many is a prediction. A state's shares are as the DFT code divides it among the atoms, and another division would give other shares.", "zero_of_the_shifts": "The blank only adds HfO₂ to HfO₂, which should shift nothing, yet its vacuum step lies 0.26 ± 0.05 V from that of the stack with no layer, for an unknown cause. So the zero of these shifts is unsure by about that much, and those from the blank were mostly more negative than the measured ones.", "threshold_shift_of_all_cells_V": {"mean": -1.057, "standard_error": 0.075, "cells": 128, "mean_from_the_stack_with_no_layer": -0.793}, "r2SCAN": {"vacuum_step_hafnia_less_silica_eV": 0.383, "slab_gap_eV": 3.513, "highest_filled_state_shares": {"O": 0.96, "Si": 0.0, "Hf": 0.04, "Sr": 0.0, "Zr": 0.0}, "lowest_empty_state_shares": {"O": 0.66, "Si": 0.31, "Hf": 0.0, "Sr": 0.02, "Zr": 0.0}, "threshold_shift_V": -2.079, "largest_force_left_eV_per_angstrom": 0.366, "dopants": {"Sr": {"effective_coordination_number": 5.31, "oxygen_bond_angstrom": 2.539, "share_of_its_oxygens_on_Si": 0.48, "share_of_its_oxygens_on_Hf": 0.48}, "Zr": {"effective_coordination_number": 4.92, "oxygen_bond_angstrom": 2.075, "share_of_its_oxygens_on_Si": 0.0, "share_of_its_oxygens_on_Hf": 0.8}}, "Si_O_Si_bridges": 44, "oxygens_on_one_Si": 8, "O_O_bonds": 0}, "structure_from_the_learned_potentials": {"cell_angstrom": [10.5, 10.5, 29.0], "elements": "O O O O O Si Si O O O O O O O Si O O Si O O O Si Si Si Si O O Si O O O Si O Si O O O O O O O Si O O O Si O Si O O Si Si O O Si O Si O O Si Si O O O Si O Si O O Si O Si O O O O Hf Hf O Hf Hf O O O O O O O O Hf O O Hf Hf O Hf O Hf Hf O O O Hf O Hf Hf O Hf O Hf O O O O Hf O Hf Hf O Hf O Hf O Hf O O O O O O O O O O O O O O O Hf Hf Hf O O O Sr O Sr O O Sr O Sr Zr Zr O O O Sr O Sr O", "tags": "000100001100000111100001011101001111100100100110101111101101001110011110211212212211111222212122211111211222112122121222111211122212112221212112111111111111111111", "positions_angstrom": [[8.595, 2.858, 5.164], [7.49, 2.323, 7.474], [4.572, 2.184, 7.758], [3.126, 6.199, 11.899], [8.938, 7.068, 8.415], [7.246, 3.088, 6.065], [4.482, 1.883, 6.169], [7.182, 4.684, 6.348], [9.894, 4.192, 11.687], [4.58, 0.073, 9.601], [0.291, 10.341, 7.828], [3.583, 8.041, 5.712], [9.866, 8.601, 6.122], [5.073, 6.066, 6.276], [10.054, 2.414, 5.766], [8.122, 1.572, 15.818], [1.394, 8.122, 12.017], [4.499, 1.715, 9.345], [3.172, 2.019, 10.301], [5.875, 2.416, 5.485], [7.478, 7.368, 6.314], [3.532, 6.531, 6.316], [8.811, 2.454, 8.396], [3.248, 4.635, 11.468], [6.568, 6.095, 6.851], [8.678, 3.695, 9.397], [1.909, 10.35, 9.864], [2.086, 0.994, 10.99], [2.935, 6.519, 7.837], [5.283, 1.88, 12.751], [10.207, 0.818, 5.428], [3.209, 9.513, 6.3], [0.735, 1.812, 11.295], [8.313, 9.109, 11.288], [0.822, 9.789, 14.108], [9.364, 0.957, 18.947], [9.02, 1.161, 9.296], [2.65, 5.409, 5.502], [6.499, 6.269, 8.472], [5.56, 2.749, 15.254], [4.184, 0.282, 5.924], [2.167, 3.931, 6.043], [1.492, 6.324, 9.844], [8.343, 9.506, 7.941], [10.048, 2.59, 7.376], [7.694, 6.823, 9.478], [4.716, 4.186, 11.949], [9.527, 10.202, 8.838], [8.101, 5.789, 10.681], [0.786, 3.398, 5.34], [4.53, 1.918, 14.276], [1.974, 9.286, 13.15], [9.599, 9.417, 10.252], [3.426, 8.26, 10.335], [2.297, 7.245, 10.976], [2.064, 4.099, 7.678], [3.273, 9.594, 9.428], [3.29, 4.577, 9.834], [1.741, 9.798, 5.704], [0.528, 3.112, 12.286], [8.673, 8.107, 7.146], [3.147, 9.31, 7.902], [7.301, 8.145, 10.334], [4.806, 4.736, 18.543], [5.778, 2.992, 11.669], [3.262, 2.797, 5.639], [2.335, 5.307, 8.748], [5.702, 2.428, 10.145], [7.32, 3.512, 11.796], [8.472, 4.229, 10.887], [7.482, 10.365, 11.848], [0.245, 10.005, 6.238], [4.048, 2.767, 23.769], [5.656, 2.532, 20.169], [5.026, 9.823, 20.053], [1.607, 2.766, 23.83], [7.689, 1.01, 20.057], [2.756, 4.515, 23.404], [9.256, 8.015, 21.815], [8.384, 7.777, 19.856], [0.168, 6.265, 22.305], [9.297, 9.77, 23.766], [7.787, 9.616, 20.296], [3.132, 4.521, 16.818], [4.556, 8.149, 17.341], [4.858, 0.387, 14.735], [0.296, 2.896, 20.195], [9.296, 2.77, 23.768], [6.855, 2.768, 23.823], [2.755, 1.015, 23.403], [6.536, 1.018, 22.005], [5.593, 6.284, 20.261], [8.002, 4.517, 23.397], [2.822, 4.649, 18.855], [1.607, 9.764, 23.828], [0.17, 2.767, 22.3], [9.259, 1.024, 21.812], [0.862, 1.168, 19.193], [4.153, 1.102, 19.327], [8.219, 3.122, 19.63], [1.318, 7.86, 17.219], [0.483, 9.671, 20.122], [2.756, 8.014, 23.406], [2.755, 2.655, 19.273], [8.734, 2.37, 17.555], [5.418, 6.268, 22.295], [6.532, 4.518, 22.006], [8.003, 8.016, 23.398], [3.022, 2.3, 14.475], [5.207, 4.282, 16.577], [4.008, 1.018, 21.818], [9.49, 4.291, 17.477], [6.856, 6.268, 23.821], [4.049, 9.77, 23.775], [4.753, 7.903, 19.341], [4.007, 8.021, 21.818], [1.117, 7.943, 19.217], [8.005, 1.018, 23.395], [1.284, 1.016, 22.014], [0.171, 9.765, 22.299], [2.924, 6.881, 19.384], [9.813, 4.582, 19.585], [0.678, 5.891, 15.243], [5.418, 2.767, 22.297], [6.779, 7.817, 18.541], [5.503, 6.044, 15.795], [0.008, 6.475, 20.278], [1.282, 4.518, 22.018], [1.609, 6.265, 23.836], [4.052, 6.268, 23.772], [6.826, 9.44, 15.782], [6.857, 9.768, 23.823], [2.52, 0.008, 18.777], [9.644, 7.839, 18.372], [9.253, 4.523, 21.813], [4.005, 4.521, 21.816], [9.297, 6.267, 23.777], [4.553, 1.134, 17.394], [1.284, 8.012, 22.017], [6.515, 4.405, 19.566], [5.418, 9.768, 22.3], [6.284, 0.79, 16.31], [8.084, 5.722, 19.627], [6.534, 8.018, 22.006], [8.431, 6.862, 15.98], [1.229, 3.416, 15.68], [2.635, 0.096, 12.256], [9.172, 0.357, 13.868], [8.873, 8.37, 12.585], [6.866, 3.775, 17.563], [9.928, 6.52, 13.279], [0.015, 2.644, 13.693], [3.026, 6.901, 15.763], [6.6, 7.651, 16.574], [10.153, 6.364, 16.857], [0.488, 1.763, 17.302], [1.954, 3.934, 12.159], [7.029, 1.073, 18.166], [2.668, 10.36, 16.252], [0.98, 5.251, 18.393], [5.24, 9.749, 12.582], [3.226, 8.654, 13.927]]}, "structure_after_r2SCAN": {"cell_angstrom": [10.5, 10.5, 29.0], "elements": "O O O O O Si Si O O O O O O O Si O O Si O O O Si Si Si Si O O Si O O O Si O Si O O O O O O O Si O O O Si O Si O O Si Si O O Si O Si O O Si Si O O O Si O Si O O Si O Si O O O O Hf Hf O Hf Hf O O O O O O O O Hf O O Hf Hf O Hf O Hf Hf O O O Hf O Hf Hf O Hf O Hf O O O O Hf O Hf Hf O Hf O Hf O Hf O O O O O O O O O O O O O O O Hf Hf Hf O O O Sr O Sr O O Sr O Sr Zr Zr O O O Sr O Sr O", "tags": "000100001100000111100001011101001111100100100110101111101101001110011110211212212211111222212122211111211222112122121222111211122212112221212112111111111111111111", "positions_angstrom": [[8.595, 2.858, 5.164], [7.49, 2.323, 7.474], [4.572, 2.184, 7.758], [3.427, 6.206, 11.775], [8.938, 7.068, 8.415], [7.246, 3.088, 6.065], [4.482, 1.883, 6.169], [7.182, 4.684, 6.348], [10.103, 4.206, 11.594], [4.668, 0.076, 9.551], [0.291, 10.341, 7.828], [3.583, 8.041, 5.712], [9.866, 8.601, 6.122], [5.073, 6.066, 6.276], [10.054, 2.414, 5.766], [8.75, 1.584, 15.567], [1.641, 8.088, 12.041], [4.598, 1.72, 9.33], [3.329, 2.048, 10.339], [5.875, 2.416, 5.485], [7.478, 7.368, 6.314], [3.532, 6.531, 6.316], [8.811, 2.454, 8.396], [3.492, 4.641, 11.348], [6.568, 6.095, 6.851], [8.794, 3.729, 9.341], [1.996, 10.437, 9.853], [2.249, 1.014, 11.037], [2.935, 6.519, 7.837], [5.592, 1.789, 12.559], [10.207, 0.818, 5.428], [3.209, 9.513, 6.3], [0.915, 1.813, 11.454], [8.552, 8.958, 11.289], [1.27, 9.675, 14.171], [10.269, 1.075, 18.519], [9.008, 1.155, 9.302], [2.65, 5.409, 5.502], [6.499, 6.269, 8.472], [6.174, 2.695, 15.007], [4.184, 0.282, 5.924], [2.167, 3.931, 6.043], [1.572, 6.294, 9.891], [8.343, 9.506, 7.941], [10.048, 2.59, 7.376], [7.713, 6.797, 9.483], [4.954, 4.156, 11.817], [9.527, 10.202, 8.838], [8.161, 5.758, 10.644], [0.786, 3.398, 5.34], [5.13, 1.754, 14.171], [2.346, 9.219, 13.117], [9.737, 9.345, 10.178], [3.528, 8.271, 10.253], [2.473, 7.224, 10.954], [2.064, 4.099, 7.678], [3.327, 9.63, 9.414], [3.428, 4.589, 9.718], [1.741, 9.798, 5.704], [0.765, 3.22, 12.313], [8.673, 8.107, 7.146], [3.147, 9.31, 7.902], [7.384, 8.121, 10.368], [5.763, 4.773, 18.247], [6.015, 2.959, 11.542], [3.262, 2.797, 5.639], [2.335, 5.307, 8.748], [5.88, 2.414, 10.014], [7.544, 3.454, 11.722], [8.66, 4.243, 10.849], [7.826, 10.238, 11.91], [0.245, 10.005, 6.238], [5.072, 2.751, 23.484], [6.624, 2.55, 19.909], [6.064, 9.795, 19.794], [2.631, 2.75, 23.544], [8.659, 0.992, 19.771], [3.78, 4.5, 23.119], [10.28, 7.999, 21.53], [9.385, 7.781, 19.588], [1.192, 6.249, 22.02], [10.321, 9.755, 23.48], [8.804, 9.613, 20.018], [4.067, 4.533, 16.537], [5.546, 8.064, 17.084], [5.619, 0.25, 14.549], [1.259, 2.873, 19.908], [10.32, 2.754, 23.482], [7.879, 2.752, 23.537], [3.779, 1.0, 23.118], [7.56, 1.002, 21.719], [6.585, 6.272, 19.986], [9.026, 4.501, 23.111], [3.789, 4.654, 18.601], [2.63, 9.748, 23.543], [1.193, 2.751, 22.014], [10.283, 1.008, 21.526], [1.783, 1.121, 18.941], [5.079, 1.066, 19.143], [9.129, 3.144, 19.362], [2.319, 7.842, 17.014], [1.326, 9.666, 19.873], [3.779, 7.998, 23.12], [3.773, 2.675, 19.077], [9.37, 2.478, 17.252], [6.442, 6.252, 22.01], [7.556, 4.502, 21.72], [9.027, 8.001, 23.112], [3.61, 2.007, 14.419], [6.082, 4.288, 16.287], [5.032, 1.002, 21.532], [10.435, 4.195, 17.188], [7.88, 6.252, 23.536], [5.073, 9.754, 23.49], [5.735, 7.889, 19.098], [5.031, 8.006, 21.533], [2.123, 7.991, 19.01], [9.029, 1.002, 23.11], [2.308, 1.001, 21.728], [1.195, 9.749, 22.013], [3.895, 6.851, 19.145], [10.771, 4.535, 19.314], [1.58, 5.946, 15.04], [6.442, 2.751, 22.011], [7.756, 7.808, 18.295], [6.464, 6.003, 15.447], [1.036, 6.445, 19.973], [2.306, 4.502, 21.733], [2.632, 6.249, 23.55], [5.075, 6.252, 23.486], [7.758, 9.404, 15.572], [7.88, 9.752, 23.538], [3.48, -0.13, 18.744], [10.644, 7.898, 18.118], [10.277, 4.508, 21.527], [5.028, 4.506, 21.53], [10.321, 6.251, 23.491], [5.332, 1.082, 17.18], [2.308, 7.996, 21.731], [7.445, 4.429, 19.335], [6.441, 9.753, 22.014], [7.019, 0.689, 16.13], [9.068, 5.716, 19.306], [7.558, 8.003, 21.721], [9.395, 6.82, 15.741], [2.044, 3.398, 15.588], [2.881, 0.056, 12.193], [9.541, -0.03, 13.872], [9.188, 8.123, 12.479], [7.758, 3.755, 17.283], [10.26, 6.338, 13.461], [0.384, 3.033, 13.816], [3.921, 6.891, 15.472], [7.526, 7.596, 16.339], [11.163, 6.4, 16.68], [1.845, 1.487, 17.046], [2.205, 3.981, 12.064], [7.808, 1.047, 17.959], [3.327, 10.351, 16.13], [1.928, 5.16, 18.068], [5.532, 9.689, 12.306], [3.714, 8.625, 13.699]]}, "run_times": ["melt and quench of 2 cells with the learned potential PET-MAD, 64 runs (162 atoms): 3,407 to 6,170 s each on 4 vCPUs (AMD EPYC).", "r²SCAN relaxation, 128 runs (162 atoms): 111 to 1,262 s each on 16 vCPUs (AMD EPYC, Intel Xeon).", "HSE06 single point, 4 runs (162 atoms): 439 to 702 s each on 16 vCPUs (AMD EPYC)."]}